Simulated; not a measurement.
{"formula": "FeTe2", "space_group": "Pnnm", "property": "surface energy and band edges", "of": {"face": "(1 0 1)", "termination": "Te, with Fe at 0.70 Å beneath it as cut"}, "method": {"name": "r²SCAN on a slab, with HSE06 for the band edges that are marked so", "program": "dft", "known_error": "In our tests on ten faces, ionisation energies were on average 0.4 eV off in HSE06 and 0.8 in r²SCAN, and up to 1.1 and 1.7 too low (MgO), and seven faces' affinities 0.3 and 0.4 eV off on average, and up to 0.9 and 1.2; the surface energy is untested."}, "notes": ["The slab has no spin, so any moment that Fe would take up at the face is left out.", "The cut breaks 9.8 Fe–Te (2.57 Å) bonds per nm², for the two new faces together.", "The slab is bare and stoichiometric. A learned potential (PET-OMat) chose its cut and starting positions, from which r²SCAN relaxed it, with its middle held. A reconstruction may have been missed.", "The values leave out spin–orbit coupling."], "caution": "Some of these results are doubtful; see the notes after them.", "structure": {"cell": {"a": 5.246, "b": 6.246, "c": 3.88}, "sites": [["Fe", "2a", 0, 0, 0], ["Te", "4g", 0.2241, 0.363, 0]], "relaxed_in": "r²SCAN", "starting_structure": "a calculated one from the Materials Project", "slab": {"atoms": 42, "thickness_A": 21.8, "surface_cell": {"a": 6.25, "b": 6.53, "gamma": 90.0}}}, "values": {"surface_energy_J_per_m2": 0.66, "ionisation_energy_eV": 4.55, "electron_affinity_eV": 4.12, "ionisation_energy_hse06_eV": 4.75, "electron_affinity_hse06_eV": 3.66, "gap_at_face_eV": 0.43, "tensile_surface_stress_averaged_over_directions_N_per_m": 0.2, "outer_atoms_move_out_from_slab_middle_A": {"Te": -0.07}}, "ground_state": {"method": "r²SCAN", "program": "dft", "energy_above_hull_meV_per_atom": 25, "magnetic_order": "none"}, "notes_on_the_results": {"notes": ["The band edges in HSE06 rest on its gap for the crystal, of 1.09 eV. If this gap lies between the filled and the empty d levels of Fe, HSE06 may overstate it, since in pyrite it sets such levels over 1 eV farther apart than GW does (Zhang and Jiang, 2021, Front. Chem. 9, 747972).", "The remaining notes are on the crystal's structure and ground state.", "In r²SCAN, a gap as narrow as this crystal's is often half the real one, or less."]}, "run_times": {"this_property": ["The learned potential PET-OMat, first guess at the structure, which DFT may not use (6 atoms): 7 s on 4 vCPUs (Intel Xeon).", "The learned potential PET-OMat, screening and relaxations of candidate slabs, 3 runs (at most 128 atoms): from 23 s (1 face) to 3.5 min (14 faces) on 16 vCPUs, summing to 4.3 min.", "r²SCAN relaxation in a fixed cell, 11 runs (cell with vacuum): from 26 s (18 atoms, 30 k-points, 6 steps) to 93 s (24 atoms, 60 k-points, 5 steps) on 16 vCPUs (AMD EPYC), summing to 8.2 min.", "r²SCAN single point, 12 runs: from 14 s (6 atoms, 1,694 k-points) to 89 s (24 atoms, 154 k-points, cell with vacuum) on 16 vCPUs (AMD EPYC), summing to 7.8 min.", "r²SCAN single point, 4 runs: from 10 s (6 atoms, 275 k-points) to 39 s (18 atoms, 24 k-points, cell with vacuum) on 4 vCPUs (AMD EPYC), summing to 1.8 min.", "r²SCAN single point with band energies (42 atoms, 25 k-points, bands at 16 k-points, cell with vacuum): 59 s on 16 vCPUs (AMD EPYC).", "r²SCAN single point with band energies, 2 runs (6 atoms, bands at 1 k-point): 7 s (175 k-points) and 8 s (180 k-points) on 4 vCPUs (AMD EPYC).", "HSE06 single point with band energies (6 atoms, 175 k-points, bands at 8 k-points): 24 s on 16 vCPUs (AMD EPYC).", "HSE06 single point, 4 runs (cell with vacuum): from 11 min (18 atoms, 24 k-points) to 49 min (36 atoms, 9 k-points) on 16 vCPUs (AMD EPYC), summing to 99 min.", "Together these used 32 vCPU-hours.", "These runs were for 4 cuts of its faces together."]}}